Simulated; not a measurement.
{"formula": "Na4NiU3N8", "space_group": "C2/m", "property": "effective masses", "method": {"name": "r²SCAN without spin–orbit coupling or phonons, as the bare bands' conductivity masses, averaged over each edge's carriers at 300 K", "program": "The DFT code and BoltzTraP2 26.3.1"}, "notes": ["A carrier's mass is the harmonic mean over directions.", "The distance to the next band is the least at one k-point, among the states within 0.1 eV of the edge.", "Values are capped at 50 mₑ. A heavier mass is only rough, and the interpolation's noise can make it far too light.", "The calculated cell is nearly 2 copies of a smaller one. That folds the bands, so the next band can be the same one, brought from another wavevector.", "In reality an actinide's 5f bands are much changed by spin–orbit coupling and by correlation, which are left out, so the figures for any edge that is made of them are only a rough guide.", "The remaining notes are on the crystal's structure and ground state.", "One of its competing phases is an azide, and r²SCAN makes azides too stable beside N₂. So an azide can seem stable though the real one would release energy by giving off N₂.", "In our tests against measurement, r²SCAN bound U₂N₃ too strongly, by 0.12 to 0.15 eV per atom, though it had UN's formation energy right."], "caution": "Some of these results are doubtful; see the notes after them.", "values": {"electron_mass_mₑ": 5.4, "electron_masses_by_direction_mₑ": {"at 3° from a": 3.1, "along b": 5.3, "at 3° from the normal to the ab plane": 19}, "electron_density_of_states_mass_mₑ": 5.2, "effective_density_of_conduction_states_at_300_K_per_cm3": 3e+20, "distance_to_the_next_conduction_band_eV": 0.28, "hole_mass_mₑ": 6.2, "hole_masses_by_direction_mₑ": {"along a": 2.5, "along b": 12, "normal to the ab plane": "over 50"}, "hole_density_of_states_mass_mₑ": 13, "effective_density_of_valence_states_at_300_K_per_cm3": 1.2e+21, "distance_to_the_next_valence_band_eV": 0.15}, "structure": {"cell": {"a": 12.412, "b": 6.444, "c": 6.617, "beta": 122}, "sites": [["Na", "2a", 0, 0, 0], ["Na", "2b", 0, 0.5, 0], ["Na", "4e", 0.25, 0.25, 0], ["Ni", "2c", 0, 0, 0.5], ["U", "2d", 0, 0.5, 0.5], ["U", "4f", 0.25, 0.25, 0.5], ["N", "4i", 0.2738, 0, 0.3061], ["N", "4i", 0.2798, 0, 0.7241], ["N", "8j", 0.0331, 0.2417, 0.3379]], "relaxed_in": "r²SCAN", "starting_structure": "a calculated one from the Alexandria database"}, "ground_state": {"method": "r²SCAN", "program": "dft", "energy_above_hull_meV_per_atom": 81, "magnetic_order": "none"}, "notes_on_the_results": {"notes": ["Holes: 2.54 mₑ along a, 12.0 along b and 240 normal to the ab plane, with a harmonic mean of 6.24. Their density-of-states mass, with all bands and valleys, is 13.2 mₑ. At the edge's own wavevector, the next band lies 0.31 eV lower. Among the states within 0.1 eV of the edge, that vertical distance falls to about 0.15 eV.", "The gap of these bands, 0.59 eV, is well under HSE06's with spin–orbit coupling, 2.06, so their edges may be other states than the real ones, or have other shapes.", "The remaining notes are on the crystal's structure and ground state.", "At its size, the gap in r²SCAN is typically 20 to 40% too narrow, by our tests, and can be under half the real one."], "on_the_method": {"known_error": "We have no test on bands as narrow as its electrons' and holes', whose masses depend strongly on the functional, and whose real carriers often hop as small polarons."}}, "run_times": {"this_property": ["r²SCAN single point with band energies, 4 runs (16 atoms, 120 k-points): from 16 s (bands at 285 k-points) to 42 s (bands at 320 k-points) on 16 vCPUs (Intel Xeon), summing to 1.7 min.", "r²SCAN single point with band energies (16 atoms, 120 k-points, bands at 1 k-point): 35 s on 4 vCPUs (Intel Xeon).", "BoltzTraP2, band interpolation and Boltzmann transport (16 atoms, 7 bands, 325 irreducible k-points): 4 s on 4 vCPUs (AMD EPYC).", "Together these used 30 vCPU-minutes."]}}